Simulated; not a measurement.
{"formula": "Y3Te2S2", "space_group": "C2/m", "property": "orbital make-up of the electronic states", "method": {"name": "r²SCAN+rVV10, with Löwdin's projections of the states", "program": "our DFT code", "known_error": "In our tests on 61 crystals, our DFT code and VASP agreed within 0.05 eV on a centre and 1 point on a share nine times in ten, but another choice of orbitals often changes a share by 10 to 60% of itself, and typically moves a centre by 0.1 eV, or by 0.3 for an early metal's d and 0.7 for a metal's p."}, "notes": ["Our DFT code projects the states on free atoms' orbitals, made orthogonal by Löwdin's method, and our own script averages over energy, so counts and shares are approximate.", "A shell's centre is the mean energy of the middle 80% of its filled states, over all its element's atoms, and its marks are the means around their 10% and 90% points. Its count includes its share of the bonds, so a formally empty shell has one too.", "Energies are from the Fermi level, and states are counted down to −17 eV. A shell may have gaps between its marks, so its centre is a mean and needn't be a level. Weight in a distant band can pull a mark far out, and the centre too.", "Densities of states are of both spins, and are converged to about 5%, except beside narrow peaks and in dips. Those at the Fermi level are averaged over about 0.1 eV, so beside a steep edge they take in its tail.", "The rest of the states lies in shells that aren't named, such as most elements' outer s, or in no orbital, as between the atoms. Most metals' empty p shells aren't projected on, so their neighbours' counts and shares take in part of that weight.", "The d shell of Y is wide enough to take in part of the neighbours' states, so its weight in the filled states and at the Fermi level can be too high.", "These states are calculated without spin–orbit coupling, which would split Te 5p."], "values": {"filled_shells": {"Y 4d": {"electrons_per_atom": 2.0, "centre_eV": null, "lower_mark_eV": null, "upper_mark_eV": -0.7}, "Te 5s": {"electrons_per_atom": 1.7, "centre_eV": -11.67, "lower_mark_eV": -12.0, "upper_mark_eV": -10.4}, "Te 5p": {"electrons_per_atom": 4.5, "centre_eV": -3.16, "lower_mark_eV": -4.7, "upper_mark_eV": -2.0}, "S 3p": {"electrons_per_atom": 4.7, "centre_eV": -4.84, "lower_mark_eV": -5.8, "upper_mark_eV": -3.5}}, "states_at_the_fermi_level_per_eV_per_atom": 0.26, "mean_states_per_eV_per_atom_in_ranges_from_the_fermi_level": {"−1.5 to 0 eV": 0.11, "−0.3 to 0 eV": 0.23, "0 to 0.3 eV": 0.26, "0 to 1.5 eV": 0.48}, "shares_at_the_fermi_level_percent": {"Y 4d": 83, "Te 5p": 6, "S 3p": 4, "the rest": 6}, "states_at_the_fermi_level_per_eV_per_atom_of_its_element": {"Y 4d": 0.5, "Te 5s": 0.001, "Te 5p": 0.058, "S 3p": 0.04}}, "structure": {"cell": {"a": 13.263, "b": 4.015, "c": 7.329, "beta": 98.06}, "sites": [["Y", "2a", 0, 0, 0], ["Y", "4i", 0.241, 0, 0.7612], ["Te", "4i", 0.1163, 0, 0.3809], ["S", "4i", 0.3704, 0, 0.0972]], "relaxed_in": "r²SCAN+rVV10", "starting_structure": "a calculated one from the Alexandria database"}, "ground_state": {"method": "r²SCAN+rVV10", "program": "our DFT code", "energy_above_hull_meV_per_atom": 32, "magnetic_order": "none"}, "notes_on_the_results": {"notes": ["Part of Y 4d lies far down, among the s bands, which pull its lower mark down to −11.0 eV, and can pull its centre too, which comes out at −4.18 eV, so neither is given as a value.", "Within 1.5 eV of the Fermi level the density of states, per eV and atom and averaged over about 0.1 eV, is highest (0.69) at the upper end of that range. Within 1.5 eV of the Fermi level it is lowest (0.005) at −1.15 eV."]}, "run_times": {"this_property": ["Our DFT code, r²SCAN+rVV10 single point with density of states (7 atoms, 405 k-points, 2,601-point k-mesh for the density of states): 37 s on 16 vCPUs (AMD EPYC)."]}}